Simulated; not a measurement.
{"material": "amorphous Hf₀.₅In₀.₅O₁.₅N₀.₁₇ on 4H-SiC", "family": "amorphous insulators on GaN and silicon carbide", "design": {"channel": "4H-SiC", "host": "Hf", "guest": "In", "share": 0.5, "nitrogen": 0.1}, "what": "one cell of amorphous Hf₀.₅In₀.₅O₁.₅N₀.₁₇", "formula": "Hf21In21N7O63", "method": "Quenched from the melt with the learned potential PET-MAD, which also gave the vibrations, and relaxed with its cell in r²SCAN (our DFT code). The gap with vibrations is from one snapshot, so its difference from the gap at rest is noisy. A gap is at Γ. It passes over one filled level for every 20 anions, and up to as many empty ones that are spread over fewer than ten atoms. The optical permittivity is from r²SCAN in VASP.", "check_against_measurements": {"summary": "Barriers for holes were compared with 18 photoemission values from three groups, mostly of simple oxides on GaN. A change of insulator within one group's values was 0.63 eV off, against 1.03 eV for predicting no change, but among the metal oxides alone it was hardly better than predicting no change. Barriers for electrons failed the same check (1.6 eV off, no better than no change), and oxynitrides, the interface's own dipole and the other properties are unchecked.", "properties": {"barrier for holes": {"bar": "missed, with an error in a change of 0.63 eV, where 0.5 was allowed and predicting no change gives 1.03", "least_change_taken_as_resolved": "0.65 eV"}}, "failed": {"barrier for electrons": "an error in a change of 1.63 eV, against a bar of 0.50 and 1.60 for predicting no change"}}, "known_limit": "Against 12 measured cases on GaN and SiC, ten of this method's conduction edges were within about 0.8 eV, as often high as low. MgO's was about 3 eV too low, and that of an oxide of Al and Ti 1.5 eV too high. So a change in the barrier for electrons between insulators was no better than predicting none.", "caveats": ["By our own rule, a cell is partly crystallised if its cations' strongest Bragg peak is over half a perfect crystal's. Glassy ones have 0.15 to 0.4 of it, and some lie between.", "The hybrid's gaps of these glasses can miss those of real films by about 2 eV either way. Silica's is 9.9 eV against a measured 8.9 (Afanas'ev and Stesmans, 2000), and MgO's barriers on GaN are 2.3 eV for holes and 0.1 for electrons, against a measured 1.2 and 2.8 (Supardan and colleagues, 2019)."], "quench_ps": 14.1, "partly_crystallised": false, "density_g_cm3": 7.827, "optical_permittivity_zz": 4.444, "gap_ev": {"r2scan": 2.409, "hse06": 3.271, "dielectric_dependent_pbe0": 3.796, "dielectric_dependent_pbe0_with_vibrations": 3.609}, "cations": {"Hf": {"anions_around": 6.19, "median_bond_angstrom": 2.111}, "In": {"anions_around": 5.095, "median_bond_angstrom": 2.155}}, "largest_force_left_ev_angstrom": 0.028, "structure_from_learned_potential": {"lattice_angstrom": [[11.531, 0.0, 0.0], [0.0, 11.531, 0.0], [0.0, 0.0, 11.531]], "sites_fractional": [["O", 0.6531, 0.9803, 0.4448], ["O", 0.3252, 0.8646, 0.872], ["O", 0.9816, 0.9612, 0.8736], ["O", 0.3033, 0.9968, 0.3087], ["Hf", 0.2616, 0.951, 0.1457], ["Hf", 0.5404, 0.2644, 0.8088], ["Hf", 0.4035, 0.7593, 0.747], ["In", 0.9345, 0.6099, 0.918], ["O", 0.5511, 0.8377, 0.8137], ["O", 0.8056, 0.7026, 0.4272], ["N", 0.5175, 0.4557, 0.5857], ["In", 0.1855, 0.1132, 0.9277], ["O", 0.6794, 0.3649, 0.7692], ["O", 0.4166, 0.8983, 0.6292], ["O", 0.2311, 0.297, 0.7249], ["In", 0.5249, 0.2908, 0.5102], ["Hf", 0.6734, 0.7262, 0.8823], ["O", 0.431, 0.3926, 0.8249], ["N", 0.1886, 0.0479, 0.7594], ["Hf", 0.1238, 0.3645, 0.8405], ["O", 0.2959, 0.5759, 0.374], ["Hf", 0.9695, 0.0127, 0.2702], ["O", 0.013, 0.8413, 0.6761], ["Hf", 0.4716, 0.6064, 0.4718], ["O", 0.3543, 0.3073, 0.4709], ["O", 0.2357, 0.4562, 0.9578], ["Hf", 0.9524, 0.4937, 0.2175], ["O", 0.0104, 0.3213, 0.1984], ["O", 0.436, 0.6071, 0.1078], ["O", 0.4798, 0.195, 0.6585], ["O", 0.0164, 0.4897, 0.7876], ["O", 0.2638, 0.766, 0.1463], ["O", 0.879, 0.7387, 0.0643], ["Hf", 0.6516, 0.813, 0.452], ["O", 0.0248, 0.23, 0.7764], ["O", 0.0825, 0.8935, 0.1951], ["N", 0.069, 0.7393, 0.9325], ["O", 0.7749, 0.8607, 0.8417], ["O", 0.3136, 0.112, 0.0682], ["In", 0.1903, 0.6604, 0.5717], ["In", 0.7287, 0.3806, 0.9957], ["In", 0.3601, 0.0579, 0.6974], ["O", 0.2585, 0.0633, 0.5342], ["In", 0.9734, 0.4687, 0.6055], ["O", 0.9344, 0.8774, 0.3762], ["N", 0.9329, 0.2915, 0.5708], ["O", 0.1944, 0.7796, 0.4283], ["O", 0.9702, 0.0747, 0.097], ["In", 0.3486, 0.4206, 0.6587], ["O", 0.672, 0.235, 0.4433], ["In", 0.4581, 0.515, 0.9518], ["Hf", 0.4928, 0.1099, 0.0458], ["In", 0.1965, 0.6298, 0.9987], ["O", 0.0052, 0.6626, 0.2778], ["O", 0.2259, 0.7686, 0.7046], ["O", 0.5509, 0.6223, 0.7982], ["O", 0.4744, 0.0988, 0.8579], ["In", 0.3323, 0.9002, 0.4656], ["Hf", 0.0976, 0.1636, 0.6325], ["O", 0.8487, 0.393, 0.3357], ["In", 0.749, 0.5253, 0.4063], ["In", 0.6062, 0.6249, 0.1784], ["O", 0.1465, 0.5397, 0.1639], ["Hf", 0.9789, 0.2776, 0.3928], ["O", 0.7904, 0.5025, 0.5799], ["O", 0.7808, 0.2733, 0.1331], ["O", 0.635, 0.0151, 0.0013], ["In", 0.4214, 0.7758, 0.0177], ["O", 0.5617, 0.2664, 0.9863], ["N", 0.667, 0.7859, 0.2718], ["O", 0.1928, 0.479, 0.5794], ["In", 0.2555, 0.1589, 0.3782], ["Hf", 0.6547, 0.5292, 0.6834], ["O", 0.0124, 0.6333, 0.5491], ["O", 0.6073, 0.7624, 0.0383], ["Hf", 0.9424, 0.2371, 0.0571], ["O", 0.2655, 0.3133, 0.2678], ["O", 0.8432, 0.27, 0.9148], ["O", 0.4714, 0.7783, 0.4252], ["Hf", 0.8832, 0.9483, 0.7297], ["Hf", 0.9345, 0.7865, 0.5234], ["In", 0.8422, 0.2544, 0.7336], ["Hf", 0.8487, 0.7574, 0.2465], ["Hf", 0.2246, 0.4161, 0.4099], ["Hf", 0.1474, 0.8713, 0.818], ["O", 0.7935, 0.5821, 0.2255], ["O", 0.351, 0.6514, 0.895], ["O", 0.634, 0.5254, 0.0145], ["In", 0.7675, 0.0897, 0.5243], ["Hf", 0.9813, 0.8863, 0.0346], ["O", 0.1571, 0.9468, 0.9992], ["O", 0.7945, 0.859, 0.5932], ["In", 0.6412, 0.9212, 0.1553], ["N", 0.1093, 0.2628, 0.9881], ["N", 0.7496, 0.0918, 0.714], ["O", 0.6129, 0.6665, 0.5622], ["O", 0.5779, 0.5363, 0.3446], ["Hf", 0.1791, 0.6844, 0.2772], ["O", 0.0799, 0.1306, 0.3247], ["O", 0.3703, 0.6319, 0.6169], ["O", 0.1379, 0.2651, 0.4847], ["O", 0.7815, 0.6037, 0.8167], ["In", 0.7066, 0.2023, 0.2731], ["O", 0.4364, 0.9303, 0.107], ["O", 0.0588, 0.446, 0.3722], ["In", 0.6351, 0.9956, 0.8228], ["In", 0.1893, 0.3613, 0.1175], ["O", 0.5767, 0.1032, 0.2021], ["O", 0.9605, 0.0584, 0.6015], ["O", 0.8412, 0.9227, 0.1701], ["O", 0.8581, 0.1332, 0.356], ["O", 0.9187, 0.471, 0.0416]]}, "structure_after_r2scan": {"lattice_angstrom": [[11.488, -0.291, -0.29], [-0.291, 11.538, 0.091], [-0.29, 0.091, 11.643]], "sites_fractional": [["O", 0.6558, 0.9838, 0.4517], ["O", 0.3251, 0.8754, 0.8651], ["O", 0.9763, 0.9501, 0.8757], ["O", 0.3134, 0.0039, 0.3097], ["Hf", 0.2702, 0.9513, 0.1486], ["Hf", 0.5366, 0.2701, 0.8169], ["Hf", 0.4046, 0.7627, 0.7454], ["In", 0.9444, 0.608, 0.9047], ["O", 0.5439, 0.8331, 0.8473], ["O", 0.8099, 0.6936, 0.433], ["N", 0.5093, 0.4618, 0.5853], ["In", 0.1826, 0.1138, 0.9314], ["O", 0.6744, 0.3669, 0.766], ["O", 0.4282, 0.907, 0.6381], ["O", 0.2161, 0.2976, 0.7273], ["In", 0.5285, 0.2975, 0.5165], ["Hf", 0.6928, 0.7233, 0.9004], ["O", 0.4241, 0.3901, 0.829], ["N", 0.1816, 0.0506, 0.7625], ["Hf", 0.1183, 0.3637, 0.843], ["O", 0.3018, 0.5737, 0.3732], ["Hf", 0.9732, 0.0059, 0.2647], ["O", 0.011, 0.8399, 0.6852], ["Hf", 0.4691, 0.6099, 0.4726], ["O", 0.3526, 0.3044, 0.4728], ["O", 0.2287, 0.4577, 0.9608], ["Hf", 0.9482, 0.4911, 0.2137], ["O", 0.0036, 0.3203, 0.197], ["O", 0.4246, 0.6134, 0.0938], ["O", 0.4635, 0.2105, 0.6647], ["O", 0.0109, 0.4829, 0.782], ["O", 0.2661, 0.7683, 0.1584], ["O", 0.8539, 0.7405, 0.999], ["Hf", 0.6558, 0.8176, 0.4553], ["O", 0.0136, 0.2254, 0.7782], ["O", 0.0915, 0.9047, 0.1978], ["N", 0.0818, 0.7339, 0.9448], ["O", 0.7581, 0.8601, 0.8163], ["O", 0.3232, 0.1124, 0.066], ["In", 0.194, 0.6573, 0.5724], ["In", 0.7335, 0.3944, 0.995], ["In", 0.3537, 0.0541, 0.7037], ["O", 0.2641, 0.0521, 0.5337], ["In", 0.9665, 0.4625, 0.5979], ["O", 0.9423, 0.8723, 0.3795], ["N", 0.9272, 0.2829, 0.5672], ["O", 0.2015, 0.7746, 0.4278], ["O", 0.955, 0.0678, 0.0951], ["In", 0.3485, 0.4002, 0.6557], ["O", 0.6661, 0.2398, 0.4431], ["In", 0.4596, 0.5256, 0.9402], ["Hf", 0.5027, 0.1099, 0.0461], ["In", 0.2173, 0.6311, 0.013], ["O", 0.0047, 0.6634, 0.2618], ["O", 0.2232, 0.769, 0.7046], ["O", 0.5571, 0.6227, 0.7999], ["O", 0.4809, 0.0977, 0.8578], ["In", 0.3439, 0.9029, 0.4671], ["Hf", 0.0898, 0.1682, 0.6393], ["O", 0.8408, 0.3856, 0.3322], ["In", 0.7437, 0.5143, 0.4046], ["In", 0.5958, 0.6277, 0.1801], ["O", 0.1466, 0.536, 0.1693], ["Hf", 0.9795, 0.2714, 0.3871], ["O", 0.7834, 0.4935, 0.5786], ["O", 0.78, 0.2782, 0.1274], ["O", 0.6451, 0.0188, 0.0039], ["In", 0.4369, 0.7929, 0.9984], ["O", 0.5643, 0.271, 0.9907], ["N", 0.6686, 0.7889, 0.2794], ["O", 0.2007, 0.4772, 0.5745], ["In", 0.255, 0.1558, 0.3847], ["Hf", 0.657, 0.5396, 0.6841], ["O", 0.013, 0.6312, 0.5515], ["O", 0.6154, 0.7625, 0.0492], ["Hf", 0.9328, 0.2296, 0.0568], ["O", 0.2601, 0.3135, 0.2722], ["O", 0.8387, 0.2795, 0.9143], ["O", 0.4748, 0.7848, 0.4281], ["Hf", 0.8788, 0.9478, 0.7261], ["Hf", 0.9403, 0.7863, 0.5306], ["In", 0.8332, 0.2574, 0.7361], ["Hf", 0.8462, 0.7479, 0.2674], ["Hf", 0.2253, 0.4143, 0.409], ["Hf", 0.1477, 0.8664, 0.8197], ["O", 0.7896, 0.5791, 0.2262], ["O", 0.3488, 0.6572, 0.8848], ["O", 0.6332, 0.5318, 0.0178], ["In", 0.7739, 0.1025, 0.5236], ["Hf", 0.9835, 0.8738, 0.0308], ["O", 0.1593, 0.9453, 0.0007], ["O", 0.7994, 0.8523, 0.5872], ["In", 0.6488, 0.922, 0.1579], ["N", 0.1015, 0.2575, 0.9911], ["N", 0.7507, 0.0881, 0.7123], ["O", 0.6187, 0.6701, 0.5639], ["O", 0.5716, 0.5406, 0.3454], ["Hf", 0.1826, 0.6823, 0.2791], ["O", 0.0796, 0.1321, 0.3214], ["O", 0.3765, 0.6505, 0.6099], ["O", 0.1338, 0.2598, 0.4876], ["O", 0.7822, 0.6004, 0.8114], ["In", 0.7107, 0.2201, 0.2749], ["O", 0.4434, 0.931, 0.1082], ["O", 0.0572, 0.444, 0.3711], ["In", 0.6334, 0.9947, 0.8244], ["In", 0.1848, 0.361, 0.1199], ["O", 0.5886, 0.1035, 0.2013], ["O", 0.9556, 0.0533, 0.5951], ["O", 0.8544, 0.8912, 0.1643], ["O", 0.8565, 0.1296, 0.3465], ["O", 0.9126, 0.4815, 0.0408]]}, "run_times": ["r²SCAN and HSE06 on the channel's crystal in our DFT code (8 atoms): 8 s on 16 vCPUs (Intel Xeon).", "melt, quench and vibrations of the glass with PET-MAD, 6 runs (112 atoms): 1,562 to 2,369 s each on 4 vCPUs (AMD EPYC, Intel Xeon).", "r²SCAN relaxation of the glass in our DFT code, 6 runs (112 atoms): 341 to 787 s each on 16 vCPUs (Intel Xeon).", "levels of the glass in our DFT code, once with HSE06 and twice with dielectric-dependent PBE0, 6 runs (112 atoms): 690 to 1,390 s each on 16 vCPUs (Intel Xeon).", "melt and quench of the insulator on the channel with PET-MAD, 10 runs (281 atoms): 722 to 1,488 s each on 16 vCPUs (AMD EPYC, Intel Xeon).", "r²SCAN relaxation of the stack in our DFT code, 10 runs (377 atoms): 362 to 804 s each on 16 vCPUs (Intel Xeon)."]}